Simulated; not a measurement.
{"formula": "InPS4", "space_group": "I-4", "property": "an insulator's gap by GW with its levels iterated, and r²SCAN's screening held", "method": {"name": "evGW₀, starting from the crystal as relaxed in r²SCAN", "program": "VASP 6.6.1; our DFT code", "as_run": ["evGW₀, by VASP on top of our DFT code's G₀W₀, on the structure that r²SCAN relaxed in our DFT code, without spin–orbit coupling or phonons. The levels in G are iterated, while the orbitals and the screening stay r²SCAN's."], "by_quantity": ["band gap, least direct gap: evGW₀"], "in_general": "The quasiparticle levels are put back into the Green's function until they reproduce themselves, while the orbitals and the screening stay r²SCAN's. That suits s and p semiconductors, and fails where r²SCAN's bands are poor. Spin–orbit coupling and phonons are left out. On nine simple solids it missed measured gaps, with phonons' effect removed, by 0.1 eV on average and 0.4 at worst. Our DFT code calculates the first step and VASP the further cycles. Our own scripts extrapolate the first step in plane waves and k-points, add the cycles' change, and interpolate onto denser bands."}, "notes": ["evGW₀, by VASP on top of our DFT code's G₀W₀, on the structure that r²SCAN relaxed in our DFT code, without spin–orbit coupling or phonons. The levels in G are iterated, while the orbitals and the screening stay r²SCAN's."], "structure": {"cell": {"a": 5.757, "c": 9.043}, "sites": [["In", "2a", 0, 0, 0], ["P", "2c", 0, 0.5, 0.25], ["S", "8g", 0.1953, 0.2688, 0.3693]], "relaxed_in": "r²SCAN", "starting_structure": "a measured one from the Crystallography Open Database"}, "values": {"band_gap_by_evGW₀_in_eV": 4.14, "least_direct_gap_by_evGW₀_in_eV": 4.32}, "notes_on_the_results": {"notes": ["Band gap by evGW₀: 4.14 eV, indirect, from the zone-boundary point k = (0.5, 0.5, 0) to Γ. The least direct gap is 4.32 eV, at the zone-boundary point k = (0.5, 0.5, 0). Here k is in the reciprocal axes of the conventional cell.", "Between the two edge states r²SCAN gives a gap of 2.87 eV, one step of GW from it gives 3.95 and evGW₀ gives 4.14.", "One step keeps only the share Z of the correction, 0.76 at the top and 0.79 at the bottom, and iterating the levels restores part of the rest.", "Convergence: the first step is our DFT code's, extrapolated in its k-mesh and basis, with a remainder that is fitted to higher cutoffs in small cells. What the cycles add to it is VASP's, on 16 k-points with the screening cut off at 100 eV. The numerical error is about ±0.08 eV, its largest part from the first step's extrapolations.", "Spin–orbit coupling changes r²SCAN's gap by under 0.02 eV, which isn't included."], "on_the_method": {"caveats": ["The numerical error is about ±0.08 eV, its largest part from the first step's extrapolations."], "uncertainty_of_the_calculation": {"band gap": "0.08 eV"}}}, "run_times": {"this_calculation": ["Our DFT code, G₀W₀@r²SCAN quasiparticle energies with their ground state, 6 runs (6 atoms): from 5 s (4 k-points, 361 bands, 100 eV screening cutoff) to 23 s (4 k-points, 1,451 bands, 260 eV screening cutoff) on 4 vCPUs (AMD EPYC), summing to 70 s.", "Our DFT code, r²SCAN single point with band energies (6 atoms, 4×4×4 k-mesh, bands at 6 k-points): 4 s on 4 vCPUs (AMD EPYC).", "Our DFT code, r²SCAN+SOC single point with band energies (6 atoms, 4×4×4 k-mesh, with a search for the band edges over many further k-points): 6 s on 16 vCPUs (Intel Xeon)."]}}